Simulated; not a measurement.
{"formula": "CsZnTiCl6", "space_group": "C2", "property": "magnetic ground state among collinear orders", "method": {"name": "r²SCAN+U+rVV10 (U = 1.4 eV on Ti)", "program": "dft", "known_error": "On oxides and halides with a U in our tests, it told rightly whether a magnet has a net moment or is an antiferromagnet in 158 of 184, missed measured ordered moments by 0.3 μB on average, and gave an order to 10 of 11 that really have none. Its competing phases and elements may have used any of our builds. Put on one zero, their energies agreed within 0.13 meV per atom in nine of ten, but about one magnetic run in fifty ended in another state."}, "notes": ["The moments are spins alone, and a site's is that within a sphere whose radius is about 0.4 of its atom's shortest bond.", "The crystal's structure is within 0.1 Å of space group P312.", "In our tests on five chlorides and bromides, the gap in r²SCAN with a U was up to 1.5 eV too narrow.", "The nearest spins form triangles, whose three spins can't all be opposed. So a non-collinear order, which this search leaves out, may be lower.", "A U can give moments to a compound with one d electron that really has none, as it does the metal SrVO₃, and VO₂, whose ions really pair.", "With a U, an order of the d orbitals can distort a crystal far more than it really does."], "caution": "Some of these results are doubtful; see the notes after them.", "values": {"magnetic_order": "antiferromagnetic", "kind_of_order_is_decided_in_this_method": false, "net_moment_μB_per_formula_unit": 0.0, "site_moments_μB": {"Ti": [0.83, -0.83]}, "list_of_orders": [{"order": "the ground state's order (spins opposed in 2/3 of the Ti–Ti pairs at 6.35 Å and all at 7.75 Å)", "energy_meV_per_magnetic_atom": -0.4}, {"order": "spins opposed in 2/3 of the Ti–Ti pairs at 6.35 Å and none at 7.75 Å", "energy_meV_per_magnetic_atom": -0.4}, {"order": "parallel spins", "energy_meV_per_magnetic_atom": 0}, {"order": "spins opposed in none of the Ti–Ti pairs at 6.35 Å and all at 7.75 Å", "energy_meV_per_magnetic_atom": 0.0}]}, "structure": {"cell": {"a": 6.36, "b": 10.983, "c": 7.75, "beta": 90.34}, "sites": [["Cs", "2a", 0, 0, 0], ["Zn", "2b", 0, 0.3297, 0.5], ["Ti", "2b", 0, 0.6667, 0.5], ["Cl", "4c", 0.1307, 0.5001, 0.6783], ["Cl", "4c", 0.1827, 0.8141, 0.6791], ["Cl", "4c", 0.1877, 0.1858, 0.6823]], "relaxed_in": "r²SCAN+U+rVV10 (U = 1.4 eV on Ti)", "starting_structure": "a calculated one from the Alexandria database"}, "ground_state": {"method": "r²SCAN+U+rVV10", "program": "dft", "energy_above_hull_meV_per_atom": 50}, "notes_on_the_results": {"notes": ["By their coarse meshes of k-points, the list's energies can be several meV off.", "The lowest orders that were compared lie within 1 meV per magnetic atom of each other, so in this method the crystal would order only below about 10 K, if at all, unless other pairs of spins couple more strongly.", "The crystal's relaxation began in space group P312 with 9 atoms in the primitive cell, and didn't keep that symmetry.", "The magnetic order is undecided, since the lowest states are too close to rank with confidence. One of them has a net moment of 1.0 μB per formula unit, and the values are for another. Spins are opposed in 2/3 of the Ti–Ti pairs at 6.35 Å and in all at 7.75 Å. The spins form alternating (1 1 −1) layers, 4.5 Å apart. With its spins parallel, the net moment is 1.00 μB per formula unit, which counts the spin outside the spheres too.", "This is the lowest state found from seven collinear starts. The list's distances and energies, per Ti, are from rougher runs with fewer k-points, on the structure relaxed from parallel spins. With the full k-points, and relaxed only where that promised a gain, this state lies 0.4 meV per Ti below parallel spins. Relaxing this order promised next to no gain, so its structure is the one to which the parallel start relaxed. The gap depends on the order: in r²SCAN+U+rVV10 and on the same k-points, another state, with a net moment of 1.0 μB per formula unit, has a gap that is 0.12 eV narrower. The list leaves out the state without moments, which lies at +909.", "The electrons with a U may settle in several states, and this is the lowest that a search found in this cell. The orbitals with a U have less symmetry than the starting structure, and the atoms were free to follow."]}}